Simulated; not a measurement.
{"material": "Si₀.₅₆₂₅Ge₀.₄₀₆₂₅Sn₀.₀₃₁₂₅/Si on Si₀.₀₉₃₇₅Ge₀.₉₀₆₂₅(001)", "family": "junctions of silicon, germanium and tin", "design": {"substrate": "Si0.09375Ge0.90625", "face": "001", "first": "Si0.5625Ge0.40625Sn0.03125", "second": "Si"}, "junction": "Si₀.₅₆₂₅Ge₀.₄₀₆₂₅Sn₀.₀₃₁₂₅/Si on Si₀.₀₉₃₇₅Ge₀.₉₀₆₂₅(001)", "substrate": "Si0.09375Ge0.90625", "face": "001", "method": "VASP. Each layer is strained to the substrate's lattice and relaxed in r²SCAN+rVV10. Its band edges are HSE06's, plus the shift that spin–orbit coupling gives the valence edge in r²SCAN. A superlattice of the two, relaxed in r²SCAN, lines them up. An alloy's conduction edge is the centre of its lowest unfolded valley. Its valence edge comes from the centre of its cell's three top levels, split again by the standard three-band formula, with its parents' calculated splitting under this strain and the cell's own strength of spin–orbit coupling.", "check_against_measurements": {"summary": "Against 19 measured junctions on (001), the barrier for holes missed by 0.10 eV on average, which passed narrowly. Most were measured by only one laboratory each, 17 have pure silicon as one side, and only three differ in tin, by up to 10%. The four barriers for electrons all join silicon to alloys with at most 35% germanium, so those in germanium-rich or tin alloys are unchecked, as are junctions of germanium with its tin alloys, the (110) face and the gaps.", "properties": {"barrier for holes": {"bar": "met", "least_change_taken_as_resolved": "0.2 eV"}, "barrier for electrons": {"bar": "missed, with only four measured junctions against the six needed, though those were 0.05 eV off on average", "least_change_taken_as_resolved": "0.2 eV"}}}, "limits": "The atoms are at rest and the interfaces abrupt. Each layer is taken as coherent and uniform, whether or not it could be grown so. This method's gaps are mostly too small, by up to about 0.3 eV in cubic III–V compounds, 0.5 in cubic II–VI ones and 0.9 in ZnO, so it can close a narrow gap that is really open. Against the centre of the top levels in cells of 256 atoms, in r²SCAN without spin–orbit coupling, an alloy's valence edge was mostly within 0.04 eV, but up to 0.12 too low in alloys of very unlike anions, whose highest, partly localised level lay up to 0.18 above it. The small cell also mixes the valleys, so the conduction edge can lie 0.3 eV above the cell's lowest level, and is then uncertain by about 0.1.", "definition": "A barrier is the step in energy that a carrier meets in passing from the first layer into the second, as the mean of the superlattice's two interfaces. For electrons it is the second layer's conduction edge less the first's, and for holes the first layer's valence edge less the second's.", "barriers_eV": {"HSE06": {"electrons": -0.413, "holes": 0.186}, "HSE06 with spin–orbit coupling": {"electrons": -0.413, "holes": 0.211}}, "alignment_as_calculated": "of type II, with electrons in the second layer and holes in the first, whose edges lie 0.32 eV apart", "first_layer": {"material": "Si0.5625Ge0.40625Sn0.03125", "cell": "one special quasirandom structure of 32 atoms", "unstrained_a_by_Vegards_law_A": 5.555, "mean_strain_in_plane_percent": 1.35, "strain_along_growth_axis_percent": -1.21, "mean_tensile_stress_in_plane_GPa": 2.3, "mean_bond_lengths_A": {"Ge–Ge": 2.457, "Ge–Sn": 2.576, "Si–Ge": 2.416, "Si–Si": 2.376, "Si–Sn": 2.538}, "band_gap_eV": {"HSE06": 0.755, "HSE06 with spin–orbit coupling": 0.729}, "HSE06_valleys_above_conduction_edge_eV": {"Δ": [0.28, 0.28, 0.0], "X": [0.39, 0.39, 0.13], "L": [0.54, 0.52, 0.54, 0.54], "Γ": [1.48]}, "splitting_of_top_two_valence_bands_from_its_parents_under_this_strain_eV": 0.142, "small_cells_own_highest_level_above_the_valence_edge_eV": -0.019, "structure_before_relaxing": {"cell_A": [[7.962, 0.0, 0.0], [0.0, 7.962, 0.0], [0.0, 0.0, 10.971]], "symbols": ["Sn", "Si", "Si", "Si", "Ge", "Si", "Ge", "Si", "Ge", "Ge", "Si", "Si", "Ge", "Si", "Si", "Ge", "Si", "Ge", "Ge", "Si", "Si", "Si", "Ge", "Ge", "Si", "Si", "Si", "Si", "Si", "Ge", "Ge", "Ge"], "positions_A": [[0.0, 0.0, 0.686], [1.991, 0.0, 2.057], [1.991, 1.991, 3.428], [0.0, 1.991, 4.8], [0.0, 0.0, 6.171], [1.991, 0.0, 7.542], [1.991, 1.991, 8.914], [0.0, 1.991, 10.285], [0.0, 3.981, 0.686], [1.991, 3.981, 2.057], [1.991, 5.972, 3.428], [0.0, 5.972, 4.8], [0.0, 3.981, 6.171], [1.991, 3.981, 7.542], [1.991, 5.972, 8.914], [0.0, 5.972, 10.285], [3.981, 0.0, 0.686], [5.972, 0.0, 2.057], [5.972, 1.991, 3.428], [3.981, 1.991, 4.8], [3.981, 0.0, 6.171], [5.972, 0.0, 7.542], [5.972, 1.991, 8.914], [3.981, 1.991, 10.285], [3.981, 3.981, 0.686], [5.972, 3.981, 2.057], [5.972, 5.972, 3.428], [3.981, 5.972, 4.8], [3.981, 3.981, 6.171], [5.972, 3.981, 7.542], [5.972, 5.972, 8.914], [3.981, 5.972, 10.285]]}, "structure_after_relaxing": {"cell_A": [[7.962, 0.0, 0.0], [0.0, 7.962, 0.0], [0.0, 0.0, 10.976]], "symbols": ["Sn", "Si", "Si", "Si", "Ge", "Si", "Ge", "Si", "Ge", "Ge", "Si", "Si", "Ge", "Si", "Si", "Ge", "Si", "Ge", "Ge", "Si", "Si", "Si", "Ge", "Ge", "Si", "Si", "Si", "Si", "Si", "Ge", "Ge", "Ge"], "positions_A": [[0.036, 0.015, 0.701], [2.104, 0.0, 2.181], [2.021, 1.975, 3.482], [0.033, 1.986, 4.784], [0.004, -0.008, 6.156], [2.016, -0.023, 7.528], [1.995, 2.013, 8.869], [0.001, 2.076, 10.205], [-0.021, 3.964, 0.689], [2.017, 3.976, 2.1], [2.017, 5.983, 3.476], [0.004, 5.975, 4.756], [0.04, 3.989, 6.133], [2.035, 4.009, 7.507], [2.021, 5.956, 8.848], [0.033, 5.889, 10.177], [3.945, -0.007, 0.734], [5.861, -0.03, 2.148], [5.944, 2.028, 3.484], [3.949, 2.0, 4.855], [3.977, -0.004, 6.167], [5.946, 0.005, 7.501], [5.965, 1.977, 8.889], [3.976, 1.989, 10.345], [3.997, 3.989, 0.72], [5.943, 4.006, 2.074], [5.947, 5.933, 3.477], [3.978, 5.957, 4.829], [3.944, 3.983, 6.139], [5.929, 3.978, 7.477], [5.941, 5.989, 8.867], [3.946, 5.975, 10.315]]}}, "second_layer": {"material": "Si", "cell": "four atoms", "unstrained_a_by_Vegards_law_A": 5.432, "mean_strain_in_plane_percent": 3.65, "strain_along_growth_axis_percent": -2.8, "mean_tensile_stress_in_plane_GPa": 6.1, "mean_bond_lengths_A": {"Si–Si": 2.388}, "band_gap_eV": {"HSE06": 0.528, "HSE06 with spin–orbit coupling": 0.527}, "HSE06_valleys_above_conduction_edge_eV": {"Δ": [0.59, 0.59, -0.0], "X": [0.72, 0.72, 0.21], "L": [1.11, 1.11, 1.11, 1.11], "Γ": [2.33]}, "r2SCAN_splitting_of_top_two_valence_bands_eV": 0.425, "structure_before_relaxing": {"cell_A": [[3.981, 0.0, 0.0], [0.0, 3.981, 0.0], [0.0, 0.0, 5.252]], "symbols": ["Si", "Si", "Si", "Si"], "positions_A": [[0.0, 0.0, 0.657], [1.991, 0.0, 1.97], [1.991, 1.991, 3.283], [0.0, 1.991, 4.596]]}, "structure_after_relaxing": {"cell_A": [[3.981, 0.0, 0.0], [0.0, 3.981, 0.0], [0.0, 0.0, 5.28]], "symbols": ["Si", "Si", "Si", "Si"], "positions_A": [[-0.0, 0.0, 0.66], [1.991, -0.0, 1.98], [1.991, 1.991, 3.3], [0.0, 1.991, 4.62]]}}, "superlattice_before_relaxing": {"cell_A": [[7.962, 0.0, 0.0], [0.0, 7.962, 0.0], [0.0, 0.0, 32.304]], "symbols": ["Sn", "Si", "Si", "Si", "Ge", "Si", "Ge", "Si", "Ge", "Ge", "Si", "Si", "Ge", "Si", "Si", "Ge", "Si", "Ge", "Ge", "Si", "Si", "Si", "Ge", "Ge", "Si", "Si", "Si", "Si", "Si", "Ge", "Ge", "Ge", "Sn", "Si", "Si", "Si", "Ge", "Ge", "Si", "Si", "Si", "Ge", "Ge", "Si", "Si", "Si", "Si", "Si", "Si", "Si", "Si", "Si", "Si", "Si", "Si", "Si", "Si", "Si", "Si", "Si", "Si", "Si", "Si", "Si", "Si", "Si", "Si", "Si", "Si", "Si", "Si", "Si", "Si", "Si", "Si", "Si", "Si", "Si", "Si", "Si", "Si", "Si", "Si", "Si", "Si", "Si", "Si", "Si", "Si", "Si", "Si", "Si", "Si", "Si", "Si", "Si"], "positions_A": [[0.036, 0.015, 0.701], [2.104, 0.0, 2.181], [2.021, 1.975, 3.482], [0.033, 1.986, 4.784], [0.004, 7.954, 6.156], [2.016, 7.939, 7.528], [1.995, 2.013, 8.869], [0.001, 2.076, 10.205], [7.941, 3.964, 0.689], [2.017, 3.976, 2.1], [2.017, 5.983, 3.476], [0.004, 5.975, 4.756], [0.04, 3.989, 6.133], [2.035, 4.009, 7.507], [2.021, 5.956, 8.848], [0.033, 5.889, 10.177], [3.945, 7.955, 0.734], [5.861, 7.932, 2.148], [5.944, 2.028, 3.484], [3.949, 2.0, 4.855], [3.977, 7.958, 6.167], [5.946, 0.005, 7.501], [5.965, 1.977, 8.889], [3.976, 1.989, 10.345], [3.997, 3.989, 0.72], [5.943, 4.006, 2.074], [5.947, 5.933, 3.477], [3.978, 5.957, 4.829], [3.944, 3.983, 6.139], [5.929, 3.978, 7.477], [5.941, 5.989, 8.867], [3.946, 5.975, 10.315], [0.036, 0.015, 11.677], [2.104, 0.0, 13.157], [2.021, 1.975, 14.457], [0.033, 1.986, 15.76], [7.941, 3.964, 11.665], [2.017, 3.976, 13.076], [2.017, 5.983, 14.451], [0.004, 5.975, 15.732], [3.945, 7.955, 11.709], [5.861, 7.932, 13.123], [5.944, 2.028, 14.46], [3.949, 2.0, 15.831], [3.997, 3.989, 11.696], [5.943, 4.006, 13.05], [5.947, 5.933, 14.453], [3.978, 5.957, 15.805], [7.962, 7.962, 17.124], [1.991, 7.962, 18.444], [1.991, 1.991, 19.764], [7.962, 1.991, 21.084], [7.962, 7.962, 22.404], [1.991, 7.962, 23.724], [1.991, 1.991, 25.044], [7.962, 1.991, 26.364], [7.962, 7.962, 27.684], [1.991, 7.962, 29.004], [1.991, 1.991, 30.324], [7.962, 1.991, 31.644], [7.962, 3.981, 17.124], [1.991, 3.981, 18.444], [1.991, 5.972, 19.764], [7.962, 5.972, 21.084], [7.962, 3.981, 22.404], [1.991, 3.981, 23.724], [1.991, 5.972, 25.044], [7.962, 5.972, 26.364], [7.962, 3.981, 27.684], [1.991, 3.981, 29.004], [1.991, 5.972, 30.324], [7.962, 5.972, 31.644], [3.981, 7.962, 17.124], [5.972, 7.962, 18.444], [5.972, 1.991, 19.764], [3.981, 1.991, 21.084], [3.981, 7.962, 22.404], [5.972, 7.962, 23.724], [5.972, 1.991, 25.044], [3.981, 1.991, 26.364], [3.981, 7.962, 27.684], [5.972, 7.962, 29.004], [5.972, 1.991, 30.324], [3.981, 1.991, 31.644], [3.981, 3.981, 17.124], [5.972, 3.981, 18.444], [5.972, 5.972, 19.764], [3.981, 5.972, 21.084], [3.981, 3.981, 22.404], [5.972, 3.981, 23.724], [5.972, 5.972, 25.044], [3.981, 5.972, 26.364], [3.981, 3.981, 27.684], [5.972, 3.981, 29.004], [5.972, 5.972, 30.324], [3.981, 5.972, 31.644]]}, "superlattice_after_relaxing": {"cell_A": [[7.962, 0.0, 0.0], [0.0, 7.962, 0.0], [0.0, 0.0, 32.304]], "symbols": ["Sn", "Si", "Si", "Si", "Ge", "Si", "Ge", "Si", "Ge", "Ge", "Si", "Si", "Ge", "Si", "Si", "Ge", "Si", "Ge", "Ge", "Si", "Si", "Si", "Ge", "Ge", "Si", "Si", "Si", "Si", "Si", "Ge", "Ge", "Ge", "Sn", "Si", "Si", "Si", "Ge", "Ge", "Si", "Si", "Si", "Ge", "Ge", "Si", "Si", "Si", "Si", "Si", "Si", "Si", "Si", "Si", "Si", "Si", "Si", "Si", "Si", "Si", "Si", "Si", "Si", "Si", "Si", "Si", "Si", "Si", "Si", "Si", "Si", "Si", "Si", "Si", "Si", "Si", "Si", "Si", "Si", "Si", "Si", "Si", "Si", "Si", "Si", "Si", "Si", "Si", "Si", "Si", "Si", "Si", "Si", "Si", "Si", "Si", "Si", "Si"], "positions_A": [[0.027, -0.002, 0.713], [2.114, 0.0, 2.173], [2.023, 1.974, 3.48], [0.037, 1.985, 4.787], [0.006, 7.954, 6.162], [2.017, 7.939, 7.537], [1.996, 2.011, 8.878], [0.004, 2.072, 10.215], [7.935, 3.989, 0.718], [2.024, 3.984, 2.108], [2.024, 5.99, 3.481], [0.005, 5.978, 4.757], [0.042, 3.991, 6.137], [2.035, 4.009, 7.515], [2.022, 5.956, 8.855], [0.036, 5.892, 10.185], [3.955, 7.96, 0.715], [5.852, 7.937, 2.161], [5.942, 2.031, 3.498], [3.945, 2.001, 4.864], [3.976, 7.96, 6.177], [5.946, 0.006, 7.508], [5.965, 1.974, 8.901], [3.974, 1.985, 10.36], [4.002, 3.987, 0.715], [5.935, 4.008, 2.092], [5.939, 5.936, 3.489], [3.976, 5.96, 4.844], [3.943, 3.983, 6.15], [5.93, 3.977, 7.487], [5.94, 5.99, 8.876], [3.943, 5.976, 10.328], [0.043, 0.015, 11.695], [2.106, -0.0, 13.189], [2.019, 1.984, 14.481], [0.024, 1.99, 15.785], [7.942, 3.963, 11.667], [2.014, 3.974, 13.085], [2.014, 5.971, 14.472], [0.001, 5.965, 15.765], [3.941, 7.953, 11.731], [5.863, 7.928, 13.137], [5.947, 2.032, 14.461], [3.961, 2.013, 15.838], [3.997, 3.989, 11.708], [5.947, 4.007, 13.052], [5.953, 5.925, 14.462], [3.984, 5.941, 15.808], [7.96, 7.955, 17.096], [1.989, 7.954, 18.426], [1.987, 1.984, 19.753], [7.963, 1.986, 21.076], [7.961, 7.962, 22.395], [1.987, 7.962, 23.712], [1.986, 1.987, 25.034], [7.961, 1.989, 26.364], [7.962, 7.964, 27.693], [1.995, 7.965, 29.016], [2.012, 2.018, 30.318], [7.957, 2.088, 31.571], [7.972, 3.982, 17.104], [1.982, 3.985, 18.452], [1.986, 5.975, 19.763], [7.961, 5.973, 21.081], [7.962, 3.979, 22.395], [1.989, 3.981, 23.716], [1.986, 5.975, 25.034], [7.961, 5.974, 26.365], [7.959, 3.981, 27.685], [2.02, 3.98, 28.967], [2.013, 5.947, 30.306], [7.962, 5.879, 31.56], [3.985, 7.953, 17.111], [5.976, 7.959, 18.429], [5.977, 1.987, 19.753], [3.982, 1.989, 21.071], [3.982, 7.962, 22.395], [5.975, 7.962, 23.712], [5.975, 1.986, 25.034], [3.981, 1.982, 26.342], [3.978, 7.964, 27.68], [5.964, 7.964, 29.008], [5.945, 2.007, 30.314], [3.98, 1.997, 31.691], [3.975, 3.983, 17.156], [5.983, 3.98, 18.438], [5.977, 5.971, 19.755], [3.983, 5.971, 21.074], [3.981, 3.98, 22.395], [5.973, 3.98, 23.717], [5.975, 5.976, 25.034], [3.98, 5.981, 26.343], [3.982, 3.981, 27.633], [5.94, 3.982, 28.977], [5.945, 5.958, 30.312], [3.975, 5.968, 31.683]]}, "run_times": ["r²SCAN+rVV10 relaxation of a strained layer in VASP, 2 runs (4 to 32 atoms): 81 to 1,237 s each on 16 vCPUs (AMD EPYC).", "r²SCAN and HSE06 levels of a strained layer in VASP, 2 runs (4 to 32 atoms): 37 to 1,470 s each on 16 vCPUs (AMD EPYC, Intel Xeon).", "r²SCAN levels of a strained layer, without and with spin–orbit coupling, in VASP, 2 runs (4 to 32 atoms): 40 to 618 s each on 16 vCPUs (AMD EPYC, Intel Xeon).", "r²SCAN relaxation of the superlattice in VASP (96 atoms): 839 s on 60 vCPUs (AMD EPYC)."]}